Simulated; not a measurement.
{"formula": "Sr5LaIn6", "space_group": "Cmmm", "property": "electric field gradients and quadrupole couplings", "method": {"name": "r²SCAN", "program": "dft", "known_error": "In our tests on 74 crystals, 83 quadrupole couplings of various elements lay typically 10% from the measured ones, and within 25% four times in five, though small ones can be far off."}, "notes": ["The gradients are for atoms at rest. Vzz is the tensor's principal value of largest size. A coupling is the size of eQVzz/h, for the isotope's tabulated quadrupole moment Q (Stone, IAEA, INDC(NDS)-0833, 2021). A site's number counts its element's sites in the structure's order.", "Spin–orbit coupling is left out, which can move the gradients at and beside In. In our tests it moved some heavy elements' by next to nothing, and Bi's in Bi₂Se₃ by over half."], "caution": "Some of these results are doubtful; see the notes after them.", "structure": {"cell": {"a": 5.734, "b": 17.199, "c": 8.021}, "sites": [["Sr", "2a", 0, 0, 0], ["Sr", "4i", 0, 0.3322, 0], ["Sr", "4j", 0, 0.3301, 0.5], ["La", "2d", 0, 0, 0.5], ["In", "4l", 0, 0.5, 0.2572], ["In", "8n", 0, 0.1627, 0.2543]], "relaxed_in": "r²SCAN", "starting_structure": "a calculated one from the Alexandria database"}, "values": {"sites": {"Sr1": {"Vzz_1e21_V_per_m2": -1.51, "asymmetry": 0.4, "isotope": "87Sr", "quadrupole_coupling_size_MHz": 11.2, "highest_NQR_line_MHz": 1.83}, "Sr2": {"Vzz_1e21_V_per_m2": -0.21, "asymmetry": 0.58, "isotope": "87Sr", "quadrupole_coupling_size_MHz": 1.58, "highest_NQR_line_MHz": 0.255}, "Sr3": {"Vzz_1e21_V_per_m2": 1.04, "asymmetry": 0.87, "isotope": "87Sr", "quadrupole_coupling_size_MHz": 7.69, "highest_NQR_line_MHz": 1.2}, "La": {"Vzz_1e21_V_per_m2": -1.62, "asymmetry": 0.69, "isotope": "139La", "quadrupole_coupling_size_MHz": 8.06, "highest_NQR_line_MHz": 1.64}, "In1": {"Vzz_1e21_V_per_m2": 2.54, "asymmetry": 1.0, "isotope": "115In", "quadrupole_coupling_size_MHz": 47.3, "highest_NQR_line_MHz": 7.21}, "In2": {"Vzz_1e21_V_per_m2": -2.37, "asymmetry": 0.32, "Vzz_axis": "at 13° to its shortest bond (to La)", "isotope": "115In", "quadrupole_coupling_size_MHz": 44.2, "highest_NQR_line_MHz": 7.31}}}, "ground_state": {"method": "r²SCAN", "program": "dft", "energy_above_hull_meV_per_atom": 26, "magnetic_order": "none"}, "notes_on_the_results": {"notes": ["By Löwdin's projections, In1's p orbital along the axis of Vzz holds 0.69 electrons, and the two across it 0.71 each on average; In2's p orbital along the axis of Vzz holds 0.72 electrons, and the two across it 0.71 each on average. These counts move charge from anions to cations, so they compare only between sites with like neighbours, and to about 0.03 electron. In our tests an imbalance of under 0.2 electron followed the gradient poorly.", "At Sr1, Sr2, Sr3 and La, a coarser mesh of k-points may change the gradient by up to a quarter, or by 0.04 × 10²¹ V/m² where it is small.", "Where the asymmetry is near 1, Vzz's sign and axis say little."]}, "run_times": {"this_property": ["r²SCAN single point with electric field gradients, 2 runs (12 atoms): 11 s (216 k-points) and 17 s (480 k-points) on 16 vCPUs (AMD EPYC).", "r²SCAN single point (12 atoms, 216 k-points): 16 s on 16 vCPUs (AMD EPYC).", "Together these used 12 vCPU-minutes."]}}